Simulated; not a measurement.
{"formula": "Pt3Sn", "space_group": "Pm-3m", "property": "shifts of the vibrations at Γ with pressure", "method": {"name": "harmonic modes at Γ, from force constants by perturbation theory in r²SCAN, in cells with 2% less and more volume, with the shape and atoms relaxed", "program": "The DFT code, with our own scripts for the modes and their slopes", "known_error": "In our only test on a metal, Sb, the slope was nearly twice the measured one, while in 14 insulators without moments, half of 62 measured slopes, all under 10 cm⁻¹ per GPa, were met within 0.4."}, "notes": ["A Grüneisen parameter is −d ln ν/d ln V, and a slope is that times the frequency over the bulk modulus, both at zero pressure and 0 K.", "In our tests, two codes' Grüneisen parameters differed by up to 0.15 for lines above 170 cm⁻¹, and mostly by up to 0.4 for those from 90 to 150, and none under 90 was compared. For a line near 90 cm⁻¹ that pressure softens fast, they were −5.9 and −4.4.", "The k-points can move a metal's low modes far: in our tests a denser mesh raised one by half in one metal, and made a large imaginary one real in another.", "The values leave out spin–orbit coupling."], "caution": "Some of these results are doubtful; see the notes after them.", "structure": {"cell": {"a": 4.025}, "sites": [["Pt", "3c", 0, 0.5, 0.5], ["Sn", "1a", 0, 0, 0]], "relaxed_in": "r²SCAN", "starting_structure": "a measured one from the Crystallography Open Database"}, "values": {"highest_mode_slope_cm-1_per_GPa": 2.2, "highest_mode_gruneisen_parameter": 2.92, "least_gruneisen_parameter_of_modes_from_50_cm-1": 2.92, "modes": [{"frequency_cm-1": 88, "symmetry": "T2u", "allowed_in": "neither Raman nor infrared", "gruneisen_parameter": 3.9, "slope_cm-1_per_GPa": 1.6, "kinetic_energy_and_motion": "Pt 100%"}, {"frequency_cm-1": 99, "symmetry": "T1u", "allowed_in": "infrared", "gruneisen_parameter": 3.9, "slope_cm-1_per_GPa": 1.7, "kinetic_energy_and_motion": "Sn 63%, Pt 37%"}, {"frequency_cm-1": 171, "symmetry": "T1u", "allowed_in": "infrared", "gruneisen_parameter": 2.92, "slope_cm-1_per_GPa": 2.2, "kinetic_energy_and_motion": "Pt 80%, Sn 20%"}], "bulk_modulus_GPa": 221}, "ground_state": {"method": "r²SCAN", "program": "dft", "energy_above_hull_meV_per_atom": 0, "magnetic_order": "none"}, "notes_on_the_results": {"notes": ["If it's really a metal, free electrons largely hide the infrared lines.", "Its harmonic spectrum, by frozen waves, has a mode of 10i cm⁻¹ at R, so the crystal may distort at 0 K, and all of this is for the undistorted structure.", "The remaining notes are on the crystal's structure and ground state.", "Spin–orbit coupling takes the ground state's density of states at the Fermi level from 0.30 to 0.37 per eV per atom."]}, "run_times": {"this_property": ["r²SCAN relaxation in a fixed cell, 3 runs (4 atoms, 3,456 k-points, 1 step): 8 to 9 s each on 4 vCPUs (AMD EPYC), summing to 26 s.", "r²SCAN DFPT Γ-point phonons with their ground state, 3 runs (4 atoms, 3,456 k-points): 3.5 to 3.9 min each on 16 vCPUs (AMD EPYC), summing to 11 min.", "Together these used 3.1 vCPU-hours."]}}